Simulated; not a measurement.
{"reaction": "[AlI3]2 → 2 AlI3", "what": "Splitting the dimer of aluminium triiodide, in the gas", "about": "Each species is calculated as one uncharged molecule in vacuum, in its lowest form found, whatever its form in a real solid, liquid or vapour. Molecules are chosen to fill series, and some have never been made.", "series": ["Splitting the dimer of MI3, in the gas", "Splitting the dimer of AlZ3, in the gas"], "method": {"program": "The DFT code, in Gaussian basis sets, with all electrons and scalar relativity (X2C).", "structures": "Shapes, conformers and spins were searched with the learned potential OrbMol-v2. The lowest few of each spin were then relaxed in PBE0-D3(BJ), which also gave the harmonic vibrations. That used x2c-TZVPPall on C and H, and the energies' basis on other atoms.", "energies": "Single points on those structures, each with a search for lower electronic states, in x2c-TZVPPall (quadruple zeta from K on) with added diffuse functions, and with no counterpoise correction. Open shells are unrestricted, and so is a singlet where that lowers it. Each species has the spin that is lowest in ωB97M-V, which is the main method. ωB97M(2) is a double hybrid.", "CCSD(T)": "On restricted Hartree–Fock orbitals, in x2c-TZVPPall, plus MP2's change on going to x2c-QZVPPall with added diffuse functions. Hf to Hg instead have cc-pwCVTZ-PP and cc-pwCVQZ-PP, with core potentials. The valence is correlated, with any shells just under it, and the rest is frozen. It isn't extrapolated to a complete basis.", "thermal_terms": "An ideal gas at 1 bar, of rigid rotors with PBE0-D3(BJ)'s unscaled harmonic vibrations. The entropy of modes under about 100 cm⁻¹ is damped by Grimme's formula. Only one conformer counts, so entropies and free energies of floppy molecules are rough. All the methods share these terms, and the spin–orbit shift.", "charges_and_bond_orders": "Intrinsic charges and spin populations come from the DFT code's own form of intrinsic atomic orbitals, and bond orders are Wiberg–Mayer indices in similar orbitals.", "spin_orbit_coupling": "Its shift is that of self-consistent two-component PBE0, in a triple-zeta basis with spin–orbit core potentials on heavy atoms. A light degenerate radical has its first-order lowering instead, and a free F, Cl or Br atom has its hydride's shift plus that lowering (an atom's from the DFT code's built-in PBE atom)."}, "check_against_measurements": "On 20 measured enthalpies of splitting dimers (halides of Li, Na, K, Al, Ga, In, Sn and Fe, and Al2Me6), ωB97M-V is off by a mean of 5 kJ/mol (3.1%), and passes the marks that were set beforehand. Its changes between like molecules are 14% off, and 28 of the 28 clear ones have the right sign. The other methods' mean errors are PBE0-D3(BJ) 3.7%, r²SCAN-D4 3.7%, ωB97M(2) 2.9%, CCSD(T) 1.5% on 12. CCSD(T)'s leaves out 2 cases with a free Cu atom or opposed spins, withheld by a rule made after this check showed that such values can be far off.", "check_of_the_search": "Of 139 random reactions that were searched again, with 2.5 times the effort and other random starts, 0 of 263 species and 2 of 32 saddles came out over 4 kJ/mol lower. The largest fall in a barrier was 41 kJ/mol (13%). The reaction enthalpies moved by a mean of 0.1 kJ/mol (0.04%). That leaves out 1 whose repeat hadn't ended.", "products_less_reactants": {"enthalpy_at_298_K_kJ_per_mol": {"ωB97M-V": 105.1, "PBE0-D3(BJ)": 116.2, "r²SCAN-D4": 97.4, "ωB97M(2)": 101.2, "CCSD(T)": 102.4}, "agreement": "The 5 values agree on its sign. They span 19 kJ/mol, or 18% of ωB97M-V's.", "its_parts_kJ_per_mol": {"ωB97M-V electronic energy": 110.9, "spin–orbit shift": -1.0, "PBE0-D3(BJ) zero-point energy": -1.7, "heating to 298 K": -3.1}, "PBE0-D3(BJ)_entropy_at_298_K_J_per_mol_K": 180, "ωB97M-V_Gibbs_energy_at_1_bar_kJ_per_mol": {"298 K": 52, "500 K": 11, "700 K": -30}, "D3(BJ)_dispersion's_part_of_PBE0's_value_kJ_per_mol": 32.0}, "ceilings_on_the_rate": {"method": "A rough ceiling, as no path was searched: the equilibrium constant, times the rate at which the two products would rejoin if every collision of hard spheres 5 Å across did so, and at most kT/h. A barrier to rejoining, a change of spin or the need to line up makes the real rate lower, perhaps by powers of ten. It's the forward rate alone, in the high-pressure limit, so a small molecule at a reactor's pressure can be far slower, and a surface far faster. The rates aren't checked against measurements, and an error of 10 kJ/mol changes one 8-fold at 300 °C. The methods share their entropies, whose error can be tenfold too, and isn't in the spread.", "200 °C": {"log10_of_the_rate_per_s": {"ωB97M-V": 7.3, "PBE0-D3(BJ)": 6.1, "r²SCAN-D4": 8.2, "ωB97M(2)": 7.8, "CCSD(T)": 7.6}, "spread_across_methods_in_powers_of_ten": 2.1, "in_ωB97M-V": {"set_by": "the products' parting", "ΔH_kJ_per_mol": 102, "log10_of_the_prefactor_of_exp(−ΔH/RT)_per_s": 18.6}}, "300 °C": {"log10_of_the_rate_per_s": {"ωB97M-V": 9.4, "PBE0-D3(BJ)": 8.4, "r²SCAN-D4": 10.1, "ωB97M(2)": 9.8, "CCSD(T)": 9.7}, "spread_across_methods_in_powers_of_ten": 1.7, "in_ωB97M-V": {"set_by": "the products' parting", "ΔH_kJ_per_mol": 100, "log10_of_the_prefactor_of_exp(−ΔH/RT)_per_s": 18.6}}, "400 °C": {"log10_of_the_rate_per_s": {"ωB97M-V": 10.9, "PBE0-D3(BJ)": 10.1, "r²SCAN-D4": 11.5, "ωB97M(2)": 11.2, "CCSD(T)": 11.1}, "spread_across_methods_in_powers_of_ten": 1.5, "in_ωB97M-V": {"set_by": "the products' parting", "ΔH_kJ_per_mol": 99, "log10_of_the_prefactor_of_exp(−ΔH/RT)_per_s": 18.6}}}, "species": [{"species": "[AlI3]2", "name": "aluminium triiodide dimer", "formula": "Al2I6", "spin": "singlet", "starts_relaxed": {"by the learned potential": 40, "by DFT, until clearly higher": 4}, "in_PBE0-D3(BJ)": {"bonds_to_the_centre": [{"ligand": "I", "count": 4, "distances_Å": {"Al–I": 2.467}, "bond_order": 1.04, "relaxed_force_constant_N_per_m": 169, "ligand's_intrinsic_charge_e": -0.18}, {"ligand": "I", "count": 2, "binds": "bridging", "distances_Å": {"Al–I": [2.656, 2.659]}, "sum_of_those_bonds'_orders": 1.28, "ligand's_intrinsic_charge_e": 0.0}], "angles_degrees": {"I–Al–I": [95, 109, 121]}, "distance_between_the_centres_Å": 3.505, "bond_order_between_the_centres": 0.04, "centre's_charge_e": {"intrinsic": 0.36, "Bader": 2.17}, "dipole_moment_D": 0.67, "highest_filled_level_eV": -7.72, "orbital_gap_eV": 5.38, "zero_point_energy_kJ_per_mol": 17.2, "entropy_at_298_K_J_per_mol_K": 552, "strongest_harmonic_infrared_bands_[cm⁻¹,km/mol]": [[140, 6], [303, 62], [321, 268], [358, 6], [427, 200]], "atoms_Å": "Al 0.000 0.000 0.000; I -2.019 1.417 -0.008; I 0.438 -0.899 2.464; I 0.267 -1.853 -1.603; Al 2.880 0.038 1.998; I 4.321 -1.799 1.208; I 2.161 1.543 -0.072; I 3.571 1.490 3.867"}}, {"species": "AlI3", "name": "aluminium triiodide", "formula": "AlI3", "spin": "singlet", "starts_relaxed": {"by the learned potential": 16, "by DFT, until clearly higher": 3}, "in_PBE0-D3(BJ)": {"bonds_to_the_centre": [{"ligand": "I", "count": 3, "distances_Å": {"Al–I": 2.451}, "bond_order": 1.1, "relaxed_force_constant_N_per_m": 178, "ligand's_intrinsic_charge_e": -0.16}], "angles_degrees": {"I–Al–I": [120]}, "centre's_charge_e": {"intrinsic": 0.47, "Bader": 2.15}, "dipole_moment_D": 0.0, "highest_filled_level_eV": -7.75, "orbital_gap_eV": 5.8, "zero_point_energy_kJ_per_mol": 7.8, "entropy_at_298_K_J_per_mol_K": 366, "strongest_harmonic_infrared_bands_[cm⁻¹,km/mol]": [[143, 5], [433, 258]], "atoms_Å": "Al 0.000 0.000 0.000; I 0.652 -1.503 -1.823; I -0.032 2.424 -0.360; I -0.620 -0.922 2.185"}}], "notes_on_the_results": {"remarks": ["The dimer is bridged by 2 I."]}, "run_times": ["search over shapes, conformers and spins, with the learned potential OrbMol-v2, 2 runs (4 to 8 atoms): 23 to 64 s each on 4 vCPUs (AMD EPYC).", "PBE0-D3(BJ) relaxations and vibrations, in the DFT code (8 atoms): 552 s on 16 vCPUs (AMD EPYC).", "single points in four functionals, with PBE0's charges and bond orders, in the DFT code (8 atoms): 65 s on 16 vCPUs (AMD EPYC).", "PBE0-D3(BJ) relaxations and vibrations, in the DFT code (4 atoms): 299 s on 4 vCPUs (AMD EPYC).", "single points in four functionals, with PBE0's charges and bond orders, in the DFT code (4 atoms): 51 s on 4 vCPUs (AMD EPYC).", "PBE0 single points without and with spin–orbit coupling, in the DFT code (8 atoms): 11 s on 8 vCPUs (AMD EPYC).", "CCSD(T) in a triple-zeta basis, and MP2 in a quadruple-zeta one, in the DFT code (8 atoms): 21 s on one H200.", "PBE0 single points without and with spin–orbit coupling, in the DFT code (4 atoms): 5 s on 4 vCPUs (AMD EPYC).", "CCSD(T) in a triple-zeta basis, and MP2 in a quadruple-zeta one, in the DFT code (4 atoms): 15 s on 16 vCPUs (AMD EPYC)."]}